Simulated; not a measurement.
{"formula": "Sc2Ta4Sn3C3", "space_group": "C2/c", "property": "Bader charges", "method": {"name": "r²SCAN, with Bader's analysis of the density", "program": "our DFT code", "known_error": "In our tests on over 100 crystals, our DFT code's and VASP's mean charges of an element differed by 0.01 e in the median, and by about 0.3 e at most, in perchlorates, where our DFT code's match a calculation with all the electrons."}, "notes": ["A Bader charge is not an oxidation state: in a salt it's usually smaller, and in an alloy it also counts how the atoms share the space.", "Our own script averages the atoms' charges, and gives any maximum of the density on a bond between two like atoms of a non-metal or metalloid to those atoms.", "Electrons between the atoms, as in an electride, count as an atom's unless the density has a maximum there.", "The values leave out spin–orbit coupling."], "values": {"mean_charges_e": {"Sc": 1.55, "Ta": 1.36, "Sn": -0.8, "C": -2.05}, "mean_basin_volumes_Å3": {"Sc": 10.2, "Ta": 14.6, "Sn": 25.4, "C": 12.9}}, "structure": {"cell": {"a": 9.74, "b": 5.624, "c": 14.503, "beta": 103.06}, "sites": [["Sc", "8f", 0.0483, 0.0797, 0.9082], ["Ta", "8f", 0.1101, 0.4074, 0.0805], ["Ta", "8f", 0.2277, 0.4207, 0.4195], ["Sn", "4e", 0, 0.5647, 0.25], ["Sn", "8f", 0.1763, 0.0918, 0.252], ["C", "4c", 0.25, 0.25, 0], ["C", "8f", 0.086, 0.2573, 0.5]], "relaxed_in": "r²SCAN", "starting_structure": "a calculated one from the Open Quantum Materials Database"}, "ground_state": {"method": "r²SCAN", "program": "our DFT code", "energy_above_hull_meV_per_atom": 60, "magnetic_order": "none"}, "run_times": {"this_property": ["Our DFT code, r²SCAN single point with Bader charges (24 atoms, 243 k-points): 50 s on 16 vCPUs (Intel Xeon)."]}}